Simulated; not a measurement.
{"formula": "NiRh5Ga6", "space_group": "C2/m", "property": "orbital make-up of the electronic states", "method": {"name": "r²SCAN, with Löwdin's projections of the states", "program": "our DFT code", "known_error": "In our tests on 61 crystals, our DFT code and VASP agreed within 0.05 eV on a centre and 1 point on a share nine times in ten, but another choice of orbitals often changes a share by 10 to 60% of itself, and typically moves a centre by 0.1 eV, or by 0.3 for an early metal's d and 0.7 for a metal's p."}, "notes": ["Our DFT code projects the states on free atoms' orbitals, made orthogonal by Löwdin's method, and our own script averages over energy, so counts and shares are approximate.", "A shell's centre is the mean energy of the middle 80% of its filled states, over all its element's atoms, and its marks are the means around their 10% and 90% points. Its count includes its share of the bonds, so a formally empty shell has one too.", "Energies are from the Fermi level, and states are counted down to −12 eV, or −17 for Ga 4s and Ga 4p. A shell may have gaps between its marks, so its centre is a mean and needn't be a level. Weight in a distant band can pull a mark far out, and the centre too.", "Densities of states are of both spins, and are converged to about 5%, except beside narrow peaks and in dips. Those at the Fermi level are averaged over about 0.1 eV, so beside a steep edge they take in its tail.", "The rest of the states lies in shells that aren't named, such as most elements' outer s, or in no orbital, as between the atoms. Most metals' empty p shells aren't projected on, so their neighbours' counts and shares take in part of that weight."], "structure": {"cell": {"a": 13.207, "b": 5.826, "c": 4.292, "beta": 104.31}, "sites": [["Ni", "2a", 0, 0, 0], ["Rh", "2b", 0, 0.5, 0], ["Rh", "4i", 0.167, 0, 0.6881], ["Rh", "4i", 0.3339, 0, 0.3365], ["Ga", "4h", 0, 0.243, 0.5], ["Ga", "8j", 0.1646, 0.2467, 0.173]], "relaxed_in": "r²SCAN", "starting_structure": "a calculated one from the Alexandria database"}, "values": {"filled_shells": {"Ni 3d": {"electrons_per_atom": 8.9, "centre_eV": -2.17, "lower_mark_eV": -3.8, "upper_mark_eV": -1.2}, "Rh 4d": {"electrons_per_atom": 8.4, "centre_eV": -3.14, "lower_mark_eV": -5.7, "upper_mark_eV": -1.4}, "Ga 4s": {"electrons_per_atom": 1.0, "centre_eV": -8.17, "lower_mark_eV": -10.5, "upper_mark_eV": -4.8}, "Ga 4p": {"electrons_per_atom": 2.1, "centre_eV": -4.83, "lower_mark_eV": -8.9, "upper_mark_eV": -1.6}}, "states_at_the_fermi_level_per_eV_per_atom": 0.29, "mean_states_per_eV_per_atom_in_ranges_from_the_fermi_level": {"−1.5 to 0 eV": 0.36, "−0.3 to 0 eV": 0.28, "0 to 0.3 eV": 0.35, "0 to 1.5 eV": 0.41}, "shares_at_the_fermi_level_percent": {"Rh 4d": 50, "Ga 4p": 25, "Ni 3d": 11, "Ga 4s": 8, "the rest": 6}, "states_at_the_fermi_level_per_eV_per_atom_of_its_element": {"Ni 3d": 0.38, "Rh 4d": 0.35, "Ga 4s": 0.048, "Ga 4p": 0.14}}, "ground_state": {"method": "r²SCAN", "program": "our DFT code", "energy_above_hull_meV_per_atom": 27, "magnetic_order": "none"}, "notes_on_the_results": {"notes": ["Within 1.5 eV of the Fermi level the density of states, per eV and atom and averaged over about 0.1 eV, is highest (0.96) at the lower end of that range. Within 1.5 eV of the Fermi level it is lowest (0.27) at −0.80 eV."]}, "run_times": {"this_property": ["Our DFT code, r²SCAN single point with density of states (12 atoms, 441 k-points, 2,704-point k-mesh for the density of states): 72 s on 16 vCPUs (AMD EPYC)."]}}